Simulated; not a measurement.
{"formula": "EuMg2Sb2", "space_group": "P-3m1", "property": "Bader charges", "method": {"name": "r²SCAN+rVV10, with Bader's analysis of the density", "program": "our DFT code", "known_error": "In our tests on over 100 crystals, our DFT code's and VASP's mean charges of an element differed by 0.01 e in the median, and by about 0.3 e at most, in perchlorates, where our DFT code's match a calculation with all the electrons."}, "notes": ["A Bader charge is not an oxidation state: in a salt it's usually smaller, and in an alloy it also counts how the atoms share the space.", "Our own script averages the atoms' charges, and gives any maximum of the density on a bond between two like atoms of a non-metal or metalloid to those atoms.", "The values leave out spin–orbit coupling.", "The remaining notes are on the crystal's structure and ground state.", "r²SCAN can make the volume of a compound of divalent Eu 5% too small.", "r²SCAN puts europium's filled 4f states too high, so the real gap may be much wider than r²SCAN's.", "With spin–orbit coupling a gap in r²SCAN+rVV10 is usually too narrow, so it needn't be nearer the real one than the gap without.", "r²SCAN+rVV10 can choose the wrong magnetic order, or give one to a crystal that really has none."], "caution": "The crystal's structure or ground state is in some doubt; see the notes after the results.", "structure": {"cell": {"a": 4.684, "c": 7.655}, "sites": [["Eu", "1a", 0, 0, 0], ["Mg", "2d", "1/3", "2/3", 0.3695], ["Sb", "2d", "1/3", "2/3", 0.7487]], "relaxed_in": "r²SCAN+rVV10", "starting_structure": "a measured one from the Crystallography Open Database"}, "values": {"mean_charges_e": {"Eu": 1.35, "Mg": 1.55, "Sb": -2.23}, "mean_basin_volumes_Å3": {"Eu": 22.5, "Mg": 7.6, "Sb": 53.9}}, "ground_state": {"method": "r²SCAN+rVV10", "program": "our DFT code", "energy_above_hull_meV_per_atom": 0, "magnetic_order": "antiferromagnetic", "kind_of_order_is_decided_in_this_method": false}, "notes_on_the_results": {"notes": ["The remaining notes are on the crystal's structure and ground state.", "The magnetic order is undecided, since the lowest states are too close to rank with confidence."]}, "run_times": {"this_property": ["Our DFT code, r²SCAN+rVV10 single point with Bader charges (10 atoms, 432 k-points, spin-polarised): 26 s on 16 vCPUs (AMD EPYC)."]}}